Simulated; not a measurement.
{"formula": "NaAlAsH", "space_group": "P6_3mc", "property": "effective masses", "method": {"name": "r²SCAN without spin–orbit coupling or phonons, as the bare bands' conductivity masses, averaged over each edge's carriers at 300 K", "program": "The DFT code and BoltzTraP2 26.3.1", "known_error": "In our tests against HSE06 with spin–orbit coupling, r²SCAN's mean masses were 8% off for the electrons of 12 semiconductors and 13% off for the holes of nine, which were mostly too light."}, "notes": ["A carrier's mass is the harmonic mean over directions.", "The distance to the next band is the least at one k-point, among the states within 0.1 eV of the edge.", "Spin–orbit coupling splits a degenerate valence top, and can make the holes' density-of-states mass lighter.", "The remaining notes are on the crystal's structure and ground state.", "The gap in r²SCAN is typically 20 to 30% too narrow, by our tests."], "structure": {"cell": {"a": 3.984, "c": 10.814}, "sites": [["Na", "2b", "1/3", "2/3", 0], ["Al", "2a", 0, 0, 0.2312], ["As", "2b", "1/3", "2/3", 0.3082], ["H", "2a", 0, 0, 0.0779]], "relaxed_in": "r²SCAN", "starting_structure": "a calculated one from the Alexandria database"}, "values": {"electron_mass_mₑ": 0.35, "electron_masses_by_direction_mₑ": {"in the ab plane": 0.29, "along c": 0.62}, "electron_density_of_states_mass_mₑ": 1.2, "effective_density_of_conduction_states_at_300_K_per_cm3": 3.1e+19, "conduction_bottom_at": "M", "distance_to_the_next_conduction_band_eV": 0.25, "hole_mass_mₑ": 0.77, "hole_masses_by_direction_mₑ": {"in the ab plane": 0.55, "along c": 3.9}, "hole_density_of_states_mass_mₑ": 3.5, "effective_density_of_valence_states_at_300_K_per_cm3": 1.7e+20, "valence_top_at": "Γ", "distance_to_the_next_valence_band_eV": 0.0}, "ground_state": {"method": "r²SCAN", "program": "dft", "energy_above_hull_meV_per_atom": 0, "magnetic_order": "none"}, "notes_on_the_results": {"notes": ["Two bands meet at the valence top, to within 5 meV."]}, "run_times": {"this_property": ["r²SCAN single point with band energies, 2 runs (8 atoms, 108 k-points): 6 s (bands at 149 k-points) and 9 s (bands at 48 k-points) on 4 vCPUs.", "r²SCAN single point with band energies, 4 runs (8 atoms, 108 k-points): from 4 s (bands at 243 k-points) to 14 s (bands at 320 k-points) on 16 vCPUs, summing to 37 s.", "BoltzTraP2, band interpolation and Boltzmann transport (8 atoms, 7 bands, 644 irreducible k-points): 39 s on 4 vCPUs (AMD EPYC).", "Together these used 13 vCPU-minutes."]}}